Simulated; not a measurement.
{"reaction": "ScCl3(NHMe2) → ScCl3 + HNMe2", "what": "Loss of NHMe2 from trichloro(dimethylamine)scandium as a neutral molecule, in the gas", "ligands": {"NHMe2": "dimethylamine"}, "about": "Each species is calculated as one uncharged molecule in vacuum, in its lowest form found, whatever its form in a real solid, liquid or vapour. Molecules are chosen to fill series, and some have never been made.", "series": ["Loss of NHMe2 from MCl3(NHMe2) as a neutral molecule, in the gas", "Loss of L from ScCl3L as a neutral molecule, in the gas"], "method": {"program": "The DFT code, in Gaussian basis sets, with all electrons and scalar relativity (X2C).", "structures": "Shapes, conformers and spins were searched with the learned potential OrbMol-v2. The lowest few of each spin were then relaxed in PBE0-D3(BJ), which also gave the harmonic vibrations. That used x2c-TZVPPall on C and H, and the energies' basis on other atoms.", "energies": "Single points on those structures, each with a search for lower electronic states, in x2c-TZVPPall (quadruple zeta from K on) with added diffuse functions, and with no counterpoise correction. Open shells are unrestricted, and so is a singlet where that lowers it. Each species has the spin that is lowest in ωB97M-V, which is the main method. ωB97M(2) is a double hybrid.", "CCSD(T)": "On restricted Hartree–Fock orbitals, in x2c-TZVPPall, plus MP2's change on going to x2c-QZVPPall with added diffuse functions. Hf to Hg instead have cc-pwCVTZ-PP and cc-pwCVQZ-PP, with core potentials. The valence is correlated, with any shells just under it, and the rest is frozen. It isn't extrapolated to a complete basis.", "thermal_terms": "An ideal gas at 1 bar, of rigid rotors with PBE0-D3(BJ)'s unscaled harmonic vibrations. The entropy of modes under about 100 cm⁻¹ is damped by Grimme's formula. Only one conformer counts, so entropies and free energies of floppy molecules are rough. All the methods share these terms, and the spin–orbit shift.", "charges_and_bond_orders": "Intrinsic charges and spin populations come from the DFT code's own form of intrinsic atomic orbitals, and bond orders are Wiberg–Mayer indices in similar orbitals.", "spin_orbit_coupling": "Only degenerate radicals' first-order lowering is counted, from their PBE0 orbitals, or for a free atom from the DFT code's built-in PBE atom."}, "check_against_measurements": "This reaction counts as unchecked, as the check had too few cases like it. On 25 measured binding enthalpies of neutral ligands (mostly CO on transition metals, and amines and ethers on group 13), ωB97M-V is off by a mean of 13 kJ/mol (12%), and misses the marks that were set beforehand.", "check_of_the_search": "Of 139 random reactions that were searched again, with 2.5 times the effort and other random starts, 0 of 263 species and 2 of 32 saddles came out over 4 kJ/mol lower. The largest fall in a barrier was 41 kJ/mol (13%). The reaction enthalpies moved by a mean of 0.1 kJ/mol (0.04%). That leaves out 1 whose repeat hadn't ended.", "products_less_reactants": {"enthalpy_at_298_K_kJ_per_mol": {"ωB97M-V": 173.5, "PBE0-D3(BJ)": 171.8, "r²SCAN-D4": 170.7, "ωB97M(2)": 179.8, "CCSD(T)": 187.5}, "agreement": "The 5 values agree on its sign. They span 17 kJ/mol, or 10% of ωB97M-V's.", "its_parts_kJ_per_mol": {"ωB97M-V electronic energy": 182.4, "spin–orbit shift": 0.0, "PBE0-D3(BJ) zero-point energy": -8.8, "heating to 298 K": -0.1}, "PBE0-D3(BJ)_entropy_at_298_K_J_per_mol_K": 159, "ωB97M-V_Gibbs_energy_at_1_bar_kJ_per_mol": {"298 K": 126, "500 K": 92, "700 K": 60}, "D3(BJ)_dispersion's_part_of_PBE0's_value_kJ_per_mol": 18.7}, "the_broken_bond_in_PBE0-D3(BJ)": {"ligand": "NHMe2", "distances_Å": {"Sc–N": 2.235}, "bond_order": 0.41, "relaxed_force_constant_N_per_m": 119, "ligand's_intrinsic_charge_e": 0.22, "ligand's_Bader_charge_e": 0.11, "electronic_energy_to_part_the_unrelaxed_fragments_kJ_per_mol": 190, "their_relaxation_afterwards_kJ_per_mol": {"the rest": -6, "the ligand": -3}}, "ceilings_on_the_rate": {"method": "A rough ceiling, as no path was searched: the equilibrium constant, times the rate at which the two products would rejoin if every collision of hard spheres 5 Å across did so, and at most kT/h. A barrier to rejoining, a change of spin or the need to line up makes the real rate lower, perhaps by powers of ten. It's the forward rate alone, in the high-pressure limit, so a small molecule at a reactor's pressure can be far slower, and a surface far faster. The rates aren't checked against measurements, and an error of 10 kJ/mol changes one 8-fold at 300 °C. The methods share their entropies, whose error can be tenfold too, and isn't in the spread.", "200 °C": {"log10_of_the_rate_per_s": {"ωB97M-V": -0.9, "PBE0-D3(BJ)": -0.7, "r²SCAN-D4": -0.6, "ωB97M(2)": -1.6, "CCSD(T)": -2.4}, "spread_across_methods_in_powers_of_ten": 1.9, "in_ωB97M-V": {"set_by": "the products' parting", "ΔH_kJ_per_mol": 171, "log10_of_the_prefactor_of_exp(−ΔH/RT)_per_s": 18.0}}, "300 °C": {"log10_of_the_rate_per_s": {"ωB97M-V": 2.4, "PBE0-D3(BJ)": 2.6, "r²SCAN-D4": 2.7, "ωB97M(2)": 1.9, "CCSD(T)": 1.2}, "spread_across_methods_in_powers_of_ten": 1.5, "in_ωB97M-V": {"set_by": "the products' parting", "ΔH_kJ_per_mol": 170, "log10_of_the_prefactor_of_exp(−ΔH/RT)_per_s": 17.9}}, "400 °C": {"log10_of_the_rate_per_s": {"ωB97M-V": 4.8, "PBE0-D3(BJ)": 4.9, "r²SCAN-D4": 5.0, "ωB97M(2)": 4.3, "CCSD(T)": 3.7}, "spread_across_methods_in_powers_of_ten": 1.3, "in_ωB97M-V": {"set_by": "the products' parting", "ΔH_kJ_per_mol": 168, "log10_of_the_prefactor_of_exp(−ΔH/RT)_per_s": 17.8}}}, "species": [{"species": "ScCl3(NHMe2)", "name": "trichloro(dimethylamine)scandium", "formula": "C2H7Cl3NSc", "spin": "singlet", "starts_relaxed": {"by the learned potential": 32, "by DFT, until clearly higher": 1}, "in_PBE0-D3(BJ)": {"bonds_to_the_centre": [{"ligand": "Cl", "count": 3, "distances_Å": {"Sc–Cl": 2.306}, "bond_order": 0.85, "relaxed_force_constant_N_per_m": 188, "ligand's_intrinsic_charge_e": -0.49}, {"ligand": "NHMe2", "count": 1, "distances_Å": {"Sc–N": 2.235}, "bond_order": 0.41, "relaxed_force_constant_N_per_m": 119, "ligand's_intrinsic_charge_e": 0.22}], "angles_degrees": {"Cl–Sc–Cl": [116, 119], "Cl–Sc–N": [98]}, "centre's_charge_e": {"intrinsic": 1.24, "Bader": 2.0}, "dipole_moment_D": 5.88, "highest_filled_level_eV": -8.57, "orbital_gap_eV": 7.13, "zero_point_energy_kJ_per_mol": 261.2, "entropy_at_298_K_J_per_mol_K": 443, "strongest_harmonic_infrared_bands_[cm⁻¹,km/mol]": [[447, 191], [455, 139], [927, 55], [1000, 46], [3046, 57]], "atoms_Å": "Sc 0.000 0.000 0.000; Cl 1.353 -1.373 1.267; Cl -2.145 -0.690 -0.478; Cl 0.349 2.275 0.074; C 0.772 -1.812 -2.390; N 0.920 -0.403 -1.996; C 2.324 0.034 -2.046; H 1.201 -1.990 -3.379; H 1.288 -2.437 -1.662; H -0.284 -2.079 -2.396; H 0.386 0.167 -2.646; H 2.385 1.094 -1.805; H 2.894 -0.528 -1.306; H 2.755 -0.143 -3.036"}}, {"species": "ScCl3", "name": "scandium trichloride", "formula": "Cl3Sc", "spin": "singlet", "starts_relaxed": {"by the learned potential": 16, "by DFT, until clearly higher": 3}, "in_PBE0-D3(BJ)": {"bonds_to_the_centre": [{"ligand": "Cl", "count": 3, "distances_Å": {"Sc–Cl": 2.269}, "bond_order": 0.94, "relaxed_force_constant_N_per_m": 221, "ligand's_intrinsic_charge_e": -0.44}], "angles_degrees": {"Cl–Sc–Cl": [120]}, "centre's_charge_e": {"intrinsic": 1.32, "Bader": 2.01}, "dipole_moment_D": 0.01, "highest_filled_level_eV": -9.26, "orbital_gap_eV": 6.06, "zero_point_energy_kJ_per_mol": 9.4, "entropy_at_298_K_J_per_mol_K": 330, "strongest_harmonic_infrared_bands_[cm⁻¹,km/mol]": [[481, 384]], "atoms_Å": "Sc 0.000 0.000 0.000; Cl -1.474 -0.930 -1.454; Cl -0.661 0.530 2.105; Cl 2.135 0.407 -0.653"}}, {"species": "HNMe2", "name": "dimethylamine", "formula": "C2H7N", "smiles": "CNC", "spin": "singlet"}], "run_times": ["search over shapes, conformers and spins, with the learned potential OrbMol-v2, 3 runs (4 to 14 atoms): 13 to 90 s each on 4 vCPUs (AMD EPYC).", "PBE0-D3(BJ) relaxations and vibrations, in the DFT code (14 atoms): 131 s on 8 vCPUs (AMD EPYC).", "single points in four functionals, with PBE0's charges and bond orders, in the DFT code (14 atoms): 106 s on 8 vCPUs (AMD EPYC).", "PBE0-D3(BJ) relaxations and vibrations, in the DFT code, 2 runs (4 to 10 atoms): 17 to 143 s each on 4 vCPUs (AMD EPYC).", "single points in four functionals, with PBE0's charges and bond orders, in the DFT code, 2 runs (4 to 10 atoms): 28 to 61 s each on 4 vCPUs (AMD EPYC).", "CCSD(T) in a triple-zeta basis, and MP2 in a quadruple-zeta one, in the DFT code (14 atoms): 278 s on 16 vCPUs (AMD EPYC).", "CCSD(T) in a triple-zeta basis, and MP2 in a quadruple-zeta one, in the DFT code, 2 runs (4 to 10 atoms): 11 to 23 s each on 8 vCPUs (AMD EPYC).", "PBE0-D3(BJ) single points of the two unrelaxed fragments, in the DFT code (4 atoms): 10 s on 4 vCPUs (AMD EPYC)."]}